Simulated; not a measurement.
{"formula": "SrCaMnF6", "space_group": "P312", "property": "Bader charges", "method": {"name": "r²SCAN+U (U = 1.7 eV on Mn), with Bader's analysis of the density", "program": "our DFT code", "known_error": "In our tests on over 100 crystals, our DFT code's and VASP's mean charges of an element differed by 0.01 e in the median, and by about 0.3 e at most, in perchlorates, where our DFT code's match a calculation with all the electrons."}, "notes": ["A Bader charge is not an oxidation state: in a salt it's usually smaller, and in an alloy it also counts how the atoms share the space.", "Our own script averages the atoms' charges, and gives any maximum of the density on a bond between two like atoms of a non-metal or metalloid to those atoms.", "The remaining notes are on the crystal's structure and ground state.", "In our tests on five chlorides and bromides, the gap in r²SCAN with a U was up to 1.5 eV too narrow. We have tested no fluoride, whose gap may be several eV too narrow.", "r²SCAN+U can choose the wrong magnetic order, or give one to a crystal that really has none."], "caution": "The crystal's structure or ground state is in some doubt; see the notes after the results.", "structure": {"cell": {"a": 5.825, "c": 4.772}, "sites": [["Sr", "1a", 0, 0, 0], ["Ca", "1d", "1/3", "2/3", 0.5], ["Mn", "1e", "2/3", "1/3", 0], ["F", "6l", 0.3672, 0.0116, 0.7609]], "relaxed_in": "r²SCAN+U (U = 1.7 eV on Mn)", "starting_structure": "a calculated one from the Alexandria database"}, "values": {"mean_charges_e": {"Sr": 1.71, "Ca": 1.7, "Mn": 1.64, "F": -0.84}, "mean_basin_volumes_Å3": {"Sr": 17.1, "Ca": 12.2, "Mn": 10.2, "F": 16.7}}, "ground_state": {"method": "r²SCAN+U", "program": "our DFT code", "energy_above_hull_meV_per_atom": 119, "magnetic_order": "ferromagnetic", "kind_of_order_is_decided_in_this_method": false}, "notes_on_the_results": {"notes": ["The remaining notes are on the crystal's structure and ground state.", "The magnetic order is undecided, since the lowest states are too close to rank with confidence.", "The gap depends on the order: in r²SCAN+U and on the same k-points, another state, with opposed spins and no net moment, has a gap that is 0.24 eV wider."]}, "run_times": {"this_property": ["Our DFT code, r²SCAN+U single point with Bader charges (9 atoms, 392 k-points, spin-polarised): 39 s on 4 vCPUs (AMD EPYC)."]}}